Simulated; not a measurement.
{"formula": "TlHg2Cl4", "space_group": "P1", "property": "Bader charges", "method": {"name": "r²SCAN+rVV10, with Bader's analysis of the density", "program": "our DFT code", "known_error": "In our tests on over 100 crystals, our DFT code's and VASP's mean charges of an element differed by 0.01 e in the median, and by about 0.3 e at most, in perchlorates, where our DFT code's match a calculation with all the electrons."}, "notes": ["Sites are numbered by element in the order of the structure's list, and are given only where an element's atoms differ by 0.05 e or more.", "A Bader charge is not an oxidation state: in a salt it's usually smaller, and in an alloy it also counts how the atoms share the space.", "Our own script averages the atoms' charges, and gives any maximum of the density on a bond between two like atoms of a non-metal or metalloid to those atoms.", "The values leave out spin–orbit coupling.", "The remaining notes are on the crystal's structure and ground state.", "Without spin–orbit coupling, the gap in r²SCAN+rVV10 of a halide of Tl or Pb is typically about 10% too narrow."], "caution": "The crystal's structure or ground state is in some doubt; see the notes after the results.", "structure": {"cell": {"a": 6.452, "b": 7.895, "c": 8.737, "alpha": 106.82, "beta": 100, "gamma": 100.81}, "sites": [["Tl", "1a", 0, 0, 0], ["Tl", "1a", 0.2751, -0.0364, 0.6504], ["Hg", "1a", 0.0738, 0.3468, 0.6617], ["Hg", "1a", 0.4637, 0.5198, 0.69], ["Hg", "1a", 0.6045, 0.444, 0.2698], ["Hg", "1a", 0.6019, 0.9359, 0.2795], ["Cl", "1a", 0.3579, 0.126, 0.3485], ["Cl", "1a", 0.3767, 0.3086, 0.9732], ["Cl", "1a", 0.3768, 0.6458, 0.3785], ["Cl", "1a", 0.4662, 0.8533, 0.943], ["Cl", "1a", 0.8444, 0.6253, 0.6864], ["Cl", "1a", 0.7785, 0.1068, 0.6725], ["Cl", "1a", 0.8793, 0.7712, 0.2594], ["Cl", "1a", 0.8928, 0.2874, 0.2952]], "relaxed_in": "r²SCAN+rVV10", "starting_structure": "a calculated one from the Alexandria database"}, "values": {"mean_charges_e": {"Tl": 0.76, "Hg": 0.72, "Cl": -0.55}, "charges_of_unlike_sites_e": {"Hg1": 0.53, "Hg2": 0.54, "Hg3": 0.92, "Hg4": 0.91, "Cl1": -0.52, "Cl2": -0.62, "Cl3": -0.52, "Cl4": -0.65, "Cl5": -0.55, "Cl6": -0.57, "Cl7": -0.49, "Cl8": -0.51}, "mean_basin_volumes_Å3": {"Tl": 30.0, "Hg": 23.9, "Cl": 29.6}}, "ground_state": {"method": "r²SCAN+rVV10", "program": "our DFT code", "energy_above_hull_meV_per_atom": 64, "magnetic_order": "none"}, "notes_on_the_results": {"notes": ["The basins leave out 3% of the cell, where the density is under 0.001 electrons per bohr³.", "The remaining notes are on the crystal's structure and ground state.", "The crystal's relaxation moved far from the starting structure."]}, "run_times": {"this_property": ["Our DFT code, r²SCAN+rVV10 single point with Bader charges (14 atoms, 96 k-points): 41 s on 16 vCPUs (Intel Xeon)."]}}